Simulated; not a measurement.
{"formula": "LaNiRh2B", "space_group": "P4/mmm", "property": "electric field gradients and quadrupole couplings", "method": {"name": "r²SCAN", "program": "our DFT code", "known_error": "In our tests on 74 crystals, 83 quadrupole couplings of various elements lay typically 10% from the measured ones, and within 25% four times in five, though small ones can be far off."}, "notes": ["The gradients are for atoms at rest. Vzz is the tensor's principal value of largest size. A coupling is the size of eQVzz/h, for the isotope's tabulated quadrupole moment Q (Stone, IAEA, INDC(NDS)-0833, 2021).", "The gradient at Ni is less sure than the known error says. In our repeats of gradients over 0.3 × 10²¹ V/m² that passed our other checks, our DFT code's and VASP's sizes differed by over a quarter at 17 of 48 sites of Ni and 12 of 44 of Ir, against 4% of all others."], "caution": "Some of these results are doubtful; see the notes after them.", "structure": {"cell": {"a": 4.263, "c": 4.08}, "sites": [["La", "1a", 0, 0, 0], ["Ni", "1c", 0.5, 0.5, 0], ["Rh", "2e", 0, 0.5, 0.5], ["B", "1d", 0.5, 0.5, 0.5]], "relaxed_in": "r²SCAN", "starting_structure": "a calculated one from the Alexandria database"}, "values": {"sites": {"La": {"Vzz_1e21_V_per_m2": null}, "Ni": {"Vzz_1e21_V_per_m2": 1.21, "asymmetry": 0.0, "isotope": "61Ni", "quadrupole_coupling_size_MHz": 4.75, "highest_NQR_line_MHz": 2.37}, "Rh": {"Vzz_1e21_V_per_m2": -6.57, "asymmetry": 0.17}, "B": {"Vzz_1e21_V_per_m2": 0.06, "asymmetry": 0.0, "Vzz_axis": "along c (towards a neighbouring Ni)", "isotope": "11B", "quadrupole_coupling_size_MHz": 0.058, "highest_NQR_line_MHz": 0.029}}}, "ground_state": {"method": "r²SCAN", "program": "our DFT code", "energy_above_hull_meV_per_atom": 21, "magnetic_order": "none"}, "notes_on_the_results": {"notes": ["In 10²¹ V/m², Vzz comes out as +0.32 (asymmetry 0.00) at La. That isn't given as a value, since it changes much with the k-points.", "By Löwdin's projections, B's p orbital along the axis of Vzz holds 0.90 electrons, and the two across it 0.88 each on average. These counts move charge from anions to cations, so they compare only between sites with like neighbours, and to about 0.03 electron. In our tests an imbalance of under 0.2 electron followed the gradient poorly.", "At Ni and Rh, a coarser mesh of k-points may change the gradient by up to a quarter, or by 0.04 × 10²¹ V/m² where it is small."]}, "run_times": {"this_property": ["Our DFT code, r²SCAN single point with electric field gradients, 2 runs (5 atoms): 18 s (2,420 k-points) and 28 s (5,200 k-points) on 4 vCPUs (AMD EPYC).", "Our DFT code, r²SCAN single point (5 atoms, 1,152 k-points): 12 s on 4 vCPUs (AMD EPYC).", "Together these used 3.9 vCPU-minutes."]}}